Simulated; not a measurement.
{"material": "amorphous Al₇₈Y₂₂ oxide", "nominal_atomic_percent": {"Al": 31.2, "O": 60.0, "Y": 8.8}, "how_its_cells_were_made": "The learned potential PET-MAD-S 1.6 cooled 6 melts of about 100 atoms (starting temperature 3400 to 4100 K) at 76 to 90 K/ps, with its pressure corrected to DFT's, to 45% of their starting temperature, and then to 300 K in a few ps. VASP, in r²SCAN+rVV10 without spin, then relaxed each glass's atoms and volume at 0 K. Springs kept the hot anions from pairing. So fast a quench leaves more disorder than a real glass has, and the composition may really crystallise or unmix.", "cell": "Number 1 of 6. One cell's values scatter about the glass's.", "atoms_in_the_cell": {"Al": 31, "O": 60, "Y": 9}, "structure": {"method": "A learned potential's quench, last relaxed in r²SCAN+rVV10 by our DFT code.", "cubic_cell_side_angstrom": 10.591, "positions_angstrom": {"Al": [[7.69, 5.76, 5.07], [5.03, 1.88, 5.11], [9.07, 0.46, 4.43], [2.09, 4.92, 8.51], [9.0, 2.34, 9.27], [6.18, 7.0, 7.36], [0.13, 7.06, 8.19], [0.85, 0.35, 2.08], [5.07, 2.87, 0.47], [10.03, 6.95, 2.46], [2.81, 4.31, 0.52], [10.07, 0.6, 7.04], [5.99, 1.61, 8.47], [1.88, 7.3, 0.03], [9.55, 4.02, 3.7], [0.3, 9.84, 9.69], [2.8, 0.2, 6.79], [3.56, 3.23, 6.94], [4.07, 0.9, 1.81], [7.66, 7.17, 9.78], [7.08, 7.57, 3.21], [2.03, 6.39, 2.94], [9.29, 5.03, 9.38], [5.26, 4.81, 9.21], [9.62, 2.51, 1.23], [7.59, 9.93, 8.57], [6.85, 1.94, 3.04], [8.66, 8.25, 6.31], [1.62, 1.92, 8.94], [3.06, 7.9, 6.93], [4.6, 7.94, 1.47]], "O": [[7.64, 8.92, 10.08], [8.26, 5.81, 0.1], [8.16, 7.4, 4.86], [6.15, 6.39, 9.03], [2.54, 0.27, 2.57], [4.0, 4.61, 8.04], [9.17, 9.82, 5.73], [5.47, 2.32, 6.93], [9.27, 1.66, 5.73], [6.63, 2.6, 4.64], [0.26, 5.3, 8.55], [4.63, 7.25, 6.69], [3.55, 7.35, 2.8], [6.63, 5.74, 3.66], [10.55, 9.96, 0.85], [1.94, 6.67, 7.46], [10.48, 10.46, 3.51], [2.71, 8.48, 5.28], [0.8, 8.14, 9.47], [1.73, 0.31, 9.7], [5.91, 3.11, 9.44], [3.8, 3.15, 5.16], [1.89, 3.92, 6.99], [7.8, 0.43, 3.2], [3.56, 2.75, 1.57], [5.08, 1.18, 3.31], [5.83, 10.46, 8.68], [4.67, 4.65, 0.3], [2.39, 5.75, 10.08], [7.79, 1.29, 8.22], [10.51, 1.83, 8.35], [4.67, 1.17, 0.13], [2.99, 1.67, 7.77], [0.57, 2.05, 1.87], [5.74, 8.24, 4.12], [9.56, 9.98, 8.42], [9.68, 3.61, 10.49], [1.08, 0.06, 6.41], [2.14, 4.87, 2.03], [4.73, 9.71, 1.66], [6.21, 7.21, 1.57], [2.14, 3.37, 9.73], [4.04, 0.43, 5.57], [2.63, 5.52, 4.47], [0.53, 6.96, 3.89], [3.47, 8.06, 0.1], [8.91, 4.57, 5.27], [6.6, 5.58, 6.39], [7.26, 8.47, 7.38], [0.94, 7.16, 1.51], [0.53, 3.74, 4.27], [8.63, 2.9, 2.7], [8.64, 8.06, 2.39], [9.23, 5.4, 2.65], [3.16, 9.4, 7.8], [8.72, 1.33, 0.22], [8.42, 3.83, 8.38], [10.29, 7.56, 6.53], [8.95, 6.82, 8.61], [6.37, 2.9, 1.64]], "Y": [[7.17, 4.94, 1.68], [0.81, 5.32, 5.78], [0.62, 8.93, 4.97], [8.39, 9.96, 1.29], [7.72, 3.06, 6.5], [2.36, 3.2, 3.41], [4.61, 6.31, 4.69], [3.92, 9.99, 9.75], [4.13, 9.6, 3.92]]}}, "density": {"method": "The volume that VASP's r²SCAN+rVV10 gave after the learned potential's quench.", "known_error": "It was 4% from the measured density (root mean square) in 45 oxide glasses and dense films.", "g_per_cm3": 3.63}, "thermal_conductivity": {"method": "Calculated by the harmonic theory of Allen and Feldman, in r²SCAN+rVV10 without spin, by our plane-wave PAW DFT code. That relaxed the cell's atoms again at its volume, to 0.003 eV/Å, and found its force constants by perturbation theory, at 500 eV and Γ. They were interpolated to 4×4×4 wavevectors, with the long-ranged forces of the Born charges. A mode's diffusivity sums its couplings to the others by the heat flux, and we gave that sum's delta function a Gaussian's standard deviation of 1.4 meV, which is four spacings of the lower half of the modes. The modes have Bose–Einstein statistics, and the structure is frozen at every temperature. Anharmonicity, the long free paths of sound waves, any electrons' heat and a film's interfaces are left out.", "known_error": "It usually reads low, and it failed its check on films. For about 55 bulk oxide glasses at room temperature, it gave a median 0.8 of the measured value, and 0.65 to 1.1 for eight in ten. About a quarter of those were measured as diffusivities, which we multiplied by our own heat capacities. For 19 oxide and nitride films the median was 0.8 too, but that range was 0.5 to 1.6, and it predicted the changes between one laboratory's films no better than assuming none. In–Zn and In–Ga–Zn oxides read 0.45 to 0.75, and no oxide of Hf or Zr could be checked. Other temperatures are nearly unchecked, and the cold values can be much lower still, as Si₃N₄'s was at 100 K.", "at_300_k_w_per_m_k": 1.17, "along_x_y_and_z_at_300_k_w_per_m_k": [1.22, 1.15, 1.14], "by_temperature_w_per_m_k": {"100 K": 0.49, "150 K": 0.742, "200 K": 0.931, "250 K": 1.07, "300 K": 1.17, "400 K": 1.3, "500 K": 1.38, "600 K": 1.42}}, "dielectric_response": {"method": "Perturbation theory in r²SCAN+rVV10 by our DFT code, on a shifted 2×2×2 mesh, with the ions' part from the harmonic modes at Γ. One soft mode can dominate that part in a cell.", "known_error": "These weren't themselves checked against measurements. In 356 oxide cells both constants were a median 2% above those of a method in VASP, whose static constant erred by about 25% against measured oxides. That one was 1.6 to 1.8 times too high for five of nine films with much La or Zr, and only 0.4 to 0.6 of the four highest measured constants, those of Nb₂O₅, SrTa₂O₆, LaLuO₃ and a bismuth borate.", "electronic_dielectric_constant": 3.02, "static_dielectric_constant": 10.4, "mean_born_charges_e": {"Al": 2.73, "O": -1.95, "Y": 3.59}}, "run_times": ["r²SCAN+rVV10 relaxation, perturbation theory with a field and Allen–Feldman sums in our DFT code (100 atoms): 362 s on 16 vCPUs (AMD EPYC)."]}